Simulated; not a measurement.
{"material": "A free film of polar orthorhombic (Pca2₁) ZrO2 with (110) faces, 8 layers of cations thick, at its crystal's own lattice, with 3 × (O replaced by 2 F) on each face of the cell", "series": ["A free film of polar orthorhombic (Pca2₁) ZrO2 with (110) faces, 8 layers of cations thick, at its crystal's own lattice, with both faces ended alike. What changes is the ending.", "A free film of a compound in the phase polar orthorhombic (Pca2₁) with (110) faces, 8 layers of cations thick, at its crystal's own lattice, with 3 × (O replaced by 2 F) on each face of the cell. What changes is the compound.", "A free film of ZrO2 with faces that come from the fluorite cube's {110}, 8 layers of cations thick, at its crystal's own lattice, with 3 × (O replaced by 2 F) on each face of the cell. What changes is the phase and its face.", "A free film of polar orthorhombic (Pca2₁) ZrO2 with (110) faces, 8 layers of cations thick, at its crystal's own lattice, with n × (O replaced by 2 F) on each face of the cell. What changes is the number n."], "method": "Plane-wave PAW DFT in VASP 6.6.1, with static nuclei and a 600 eV cutoff, on a neutral periodic film of Zr16O26F12 with 14 Å of vacuum and a dipole correction. It was cut from the crystal's r²SCAN+rVV10 structure (indexed on a cell of 5.273, 5.062 and 5.085 Å at 90.0°, 90.0° and 90.0°), with a face of 5.085 × 7.310 Å at 90.0°. Energies are on a 2×1 k-mesh that is shifted off Γ. Levels are on a 2×2 one with Γ, which can miss a band's edge, and so are HSE06's energies, as differences from r²SCAN+rVV10's. One-shot HSE06 is HSE06's energy and levels on r²SCAN+rVV10's orbitals, without self-consistency. There is no vibrational energy, substrate or electrode. The learned potential PET-MAD, with an electrostatic term of ours, relaxed 1113 arrangements of a face on 2 cuts of the crystal, with the inside held, and then 67 whole films. It also relaxed 3 starts made from the forms that like films take at another thickness or strain, in a smaller cell or in a like compound. With steps from PET-MAD, r²SCAN+rVV10 relaxed 9 structures, and this is the lowest that keeps the phase. The others ended -0.01, -0.01, +0.07, +0.30, +0.63, +1.02, +1.02 and +1.08 eV from it. One that only DFT keeps may have little or no barrier against leaving its phase. No larger cell was searched, and no other phase unless this film or a like one fell into it. Every atom was free, with no symmetry. The other functionals' values are single points on that structure and on its crystal's. By our own marks, a film keeps its phase if at most a twentieth of its middle layers' bonds break, as few are new, and as vectors they lie within 0.35 Å of the crystal's on average. A bond that moves by over 1.2 Å counts as broken.", "known_errors": ["We have no measured energy for this sort of ending.", "The crystals' ionisation energies in HSE06, one-shot or self-consistent, against 9 from photoemission on oxides and GaN: 7% off on average (our mark is 10%), and 3 are too large in size; the changes between them are 71% off (mark 50%), and 24 of 27 go the right way. This missed our marks.", "A search with twice the effort, from another seed, found a lower form, by over 0.02 J/m², in 3 of 34 films with an ending or moved ions that keep their phase. The largest gain was 0.09 J/m², or 8% of their mean surface energy.", "The records give the forms so found, but a film with no such start may have missed as much.", "In PBEsol, Quantum ESPRESSO's energies for each area differ from VASP's by 1.1% on average, in 82 of our bare films.", "On average over the 319 of our bare ZrO2 films that had both, one-shot HSE06 differs from self-consistent HSE06 by 0.2% in the energy for each area, +0.05 eV (+0.6%) in the ionisation energy and +0.12 eV (+2.4%) in the gap."], "thickness_at_the_crystal's_density_nm": 1.46, "r²SCAN+rVV10_phase": "Of the 73 bonds that its middle has as cut, it has broken 0, and it has made 0 new. As vectors they lie 0.07 Å from the crystal's. The coordination there is 6.6. So it keeps its phase.", "energies": {"about": "The film's energy over that of its crystal and the gases, for the area of its two faces, so it's their mean. The cell takes up 12 HF and gives off 6 H2O, as free molecules at 0 K.", "surface_energy_J_per_m2": {"r²SCAN+rVV10": -1.044, "r²SCAN": -1.21, "PBEsol": -1.009, "LDA": -1.116, "one-shot HSE06": -1.094}, "the_compound's_usual_phase": "monoclinic (P2₁/c)", "the_film's_energy_over_that_phase's_crystal_and_the_gases_meV_per_cation": {"r²SCAN+rVV10": -268.1, "r²SCAN": -300.8, "PBEsol": -240.3, "LDA": -283.5, "one-shot HSE06": -254.8}, "its_own_crystal's_part_of_that_meV_per_cation": {"r²SCAN+rVV10": 34.8, "r²SCAN": 50.0, "PBEsol": 52.3, "LDA": 40.1, "one-shot HSE06": 62.4}, "coverage": "8.07 × (O replaced by 2 F) per nm²", "energy_of_the_change_from_the_bare_film_eV": {"for": "each (O replaced by 2 F)", "r²SCAN+rVV10": -2.265, "r²SCAN": -2.214, "PBEsol": -1.961, "LDA": -2.195, "one-shot HSE06": -2.03, "methods_agree_on_the_sign": "yes"}}, "r²SCAN+rVV10_stress": {"about": "The film's stress beyond its crystal's, as the mean of its two faces. It's positive where a face would shrink, and x is along the cell's first axis.", "surface_stress_N_per_m": {"xx": -0.28, "yy": -0.57, "xy": -0.25}}, "r²SCAN+rVV10_polarisation": {"cations'_mean_shift_against_the_anions_along_x_y_and_the_normal_A": {"in_the_crystal": [-0.289, 0.0, 0.0], "in_the_film's_middle": [-0.269, 0.0, -0.005]}, "about_that_shift": "The film's is the crystal's, plus the mean change in each middle cation's offset from the centre of the 8 anions that are its nearest in the unstrained crystal.", "that_shift_in_the_middle_along_the_crystal's_as_percent_of_it": 93}, "levels_eV": {"the_top's_vacuum_over_the_bottom's": {"r²SCAN+rVV10": 0.03, "r²SCAN": 0.03, "PBEsol": 0.03, "LDA": 0.03}, "about_the_edges": "Against the vacuum beside each face. The film's own edges are its last filled and first empty levels, wherever in the film they lie. The crystal's edges are those of the bulk, placed by the mean potential at the middle layers' cations, so they leave out surface states and confinement.", "the_film's_own_edges": {"r²SCAN+rVV10": {"top": {"ionisation_energy": 9.3, "electron_affinity": 4.78}, "bottom": {"ionisation_energy": 9.28, "electron_affinity": 4.75}, "gap": 4.52}, "one-shot HSE06": {"top": {"ionisation_energy": 10.05, "electron_affinity": 4.3}, "bottom": {"ionisation_energy": 10.03, "electron_affinity": 4.28}, "gap": 5.75}}, "the_crystal's_edges": {"r²SCAN+rVV10": {"top": {"ionisation_energy": 9.21, "electron_affinity": 4.83}, "bottom": {"ionisation_energy": 9.18, "electron_affinity": 4.8}, "gap": 4.38}, "one-shot HSE06": {"top": {"ionisation_energy": 9.95, "electron_affinity": 4.35}, "bottom": {"ionisation_energy": 9.93, "electron_affinity": 4.32}, "gap": 5.61}}, "change_in_the_crystal's_ionisation_energy_from_the_bare_film_as_the_faces'_mean": {"r²SCAN+rVV10": 3.09, "one-shot HSE06": 3.09, "methods_agree_on_the_sign": "yes"}}, "r²SCAN+rVV10_structure": {"about": "Coordinations are Hoppe's effective ones, with their weighted bond lengths. An anion's charge is Bader's, with its hydrogens'. A face's anions are those down to 1.2 Å under its outer layer of cations.", "space_group_within_0.05_A": "P1", "its_cut_leaves_two_like_faces": false, "the_crystal": {"coordination": 6.8, "bond_A": 2.148, "bader_charge_e": 2.68, "anions": ["4 O on 3 cations at 2.12 Å, -1.33 e", "4 O on 4 cations at 2.19 Å, -1.35 e"]}, "layers_of_cations_from_the_top": {"coordination": [6.5, 7.0, 6.6, 6.7, 6.7, 6.5, 6.8, 6.2], "bond_A": [2.101, 2.145, 2.142, 2.142, 2.147, 2.14, 2.125, 2.081], "bader_charge_e": [2.78, 2.72, 2.69, 2.68, 2.68, 2.67, 2.71, 2.78]}, "each_face's_anions_and_any_foreign_ones_inside": {"top": ["1 F on 1 cation at 1.88 Å, -0.65 e", "5 F on 2 cations at 2.15 Å, -0.75 e", "2 O on 4 cations at 2.17 Å, -1.32 e"], "bottom": ["1 F on 1 cation at 1.88 Å, -0.64 e", "5 F on 2 cations at 2.12 Å, -0.75 e", "2 O on 4 cations at 2.20 Å, -1.34 e"]}, "cell_A": [[5.085, 0.0, 0.0], [0.0, 7.31, 0.0], [0.0, 0.0, 32.0]], "fractional_positions": {"F": "0.3480 0.5207 0.7818; 0.9183 0.3590 0.7319; 0.9653 0.7389 0.7242; 0.4635 0.7811 0.7201; 0.4432 0.2667 0.7173; 0.0699 0.1160 0.6765; 0.6266 0.4391 0.3057; 0.1014 0.2293 0.2917; 0.4827 0.7416 0.2732; 0.6209 0.1117 0.2677; 0.9742 0.7708 0.2643; 0.2032 0.0405 0.2182", "Zr": "0.2456 0.5284 0.7254; 0.7345 0.2800 0.6705; 0.7404 0.7618 0.6689; 0.2491 0.5314 0.6160; 0.2515 0.0458 0.6156; 0.7471 0.2446 0.5561; 0.7396 0.7617 0.5503; 0.2416 0.0177 0.5045; 0.2403 0.5315 0.5000; 0.7415 0.7222 0.4401; 0.7429 0.2402 0.4373; 0.2400 0.4968 0.3887; 0.2461 0.0076 0.3869; 0.7482 0.1919 0.3287; 0.7612 0.7112 0.3221; 0.2487 0.9713 0.2743", "O": "0.5012 0.5289 0.6740; 0.9950 0.5049 0.6650; 0.5933 0.0156 0.6550; 0.0943 0.8087 0.6348; 0.5030 0.3036 0.6131; 0.5903 0.7020 0.6079; 0.0022 0.2701 0.6073; 0.4940 0.0140 0.5631; 0.0869 0.6075 0.5611; 0.9950 0.9868 0.5574; 0.5873 0.4897 0.5373; 0.0973 0.2866 0.5198; 0.4906 0.7855 0.4970; 0.6028 0.1647 0.4940; 0.9901 0.7644 0.4922; 0.4954 0.4893 0.4486; 0.1060 0.0938 0.4476; 0.9926 0.4694 0.4432; 0.6066 0.9710 0.4206; 0.1034 0.7662 0.4074; 0.5007 0.2676 0.3817; 0.9986 0.2398 0.3784; 0.5946 0.6477 0.3780; 0.0798 0.5687 0.3357; 0.4899 0.9739 0.3337; 0.9904 0.9491 0.3314"}}, "notes_on_the_results": {"doubts": ["It lies on another cut of the crystal than the one that breaks the fewest bonds, on which it ended higher or left its phase. Its cut leaves part of a rumpled layer on each face, so each of its layers here joins parts of two. Like films may lie on either cut, and a difference between them can be mainly due to that.", "The bare film that its change counts from lies on another cut of the crystal, so that change includes rearranging the film from one cut to the other."]}, "run_times": ["a crystal's r²SCAN+rVV10 relaxation in VASP, with steps from PET-MAD, 2 runs (12 atoms): 274 to 1,361 s each on 16 vCPUs (AMD EPYC).", "a search of the faces with the learned potential PET-MAD, 6 runs (48 to 54 atoms): 100 to 395 s each on 16 vCPUs (AMD EPYC, Intel Xeon).", "a film's r²SCAN+rVV10 relaxation in VASP, with steps from PET-MAD, 10 runs (48 to 54 atoms): 347 to 1,180 s each on 16 vCPUs (AMD EPYC, Intel Xeon).", "relaxations with the learned potential PET-MAD, 6 runs (48 to 54 atoms): 34 to 105 s each on 8 vCPUs (AMD EPYC, Intel Xeon).", "a film's single points in VASP, in r²SCAN+rVV10, r²SCAN, PBEsol and the LDA, with Bader's charges by critic2, 2 runs (48 to 54 atoms): 692 to 791 s each on 16 vCPUs (AMD EPYC, Intel Xeon).", "a film's one-shot HSE06 single point in VASP, after one in r²SCAN+rVV10, 2 runs (48 to 54 atoms): 756 to 980 s each on 16 vCPUs (AMD EPYC, Intel Xeon).", "a crystal's single points in VASP, in r²SCAN+rVV10, r²SCAN, PBEsol and the LDA, with Bader's charges by critic2 (12 atoms): 159 s on 8 vCPUs (AMD EPYC).", "a crystal's one-shot HSE06 single point in VASP, after one in r²SCAN+rVV10, 3 runs (12 atoms): 171 to 278 s each on 8 vCPUs (AMD EPYC).", "a crystal's single points in VASP, in r²SCAN+rVV10, r²SCAN, PBEsol and the LDA, with Bader's charges by critic2, 2 runs (12 atoms): 179 to 240 s each on 16 vCPUs (AMD EPYC).", "a film's HSE06 single point in VASP, after one in r²SCAN+rVV10 (48 atoms): 3,651 s on 32 vCPUs (AMD EPYC).", "a crystal's HSE06 single point in VASP, after one in r²SCAN+rVV10 (12 atoms): 888 s on 32 vCPUs (AMD EPYC).", "a molecule's r²SCAN+rVV10 relaxation in VASP, and its single points in the other functionals, 2 runs (2 to 3 atoms): 457 to 496 s each on 16 vCPUs (AMD EPYC)."]}